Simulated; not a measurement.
{"formula": "Tl2MnAuBr6", "space_group": "P1", "property": "magnetic ordering temperature, exchange couplings and magnons", "method": {"name": "r²SCAN+U+rVV10 (U = 1.7 eV on Mn) fit to collinear orders' energies, with a classical Monte Carlo", "program": "The DFT code and UppASD 6.0.2", "known_error": "On oxides and fluorides with a U it was mostly too low, and came within a quarter of the measured ordering temperature for 7 of 9 in our first test but only 1 of 11 in a second, where it gave 0.1 to 2 times the measured one, and it was far too high for a ferromagnetic iodide."}, "notes": ["The couplings are from the energies of collinear orders, with the relaxed crystal held. 18 runs were made, in cells of up to 40 atoms. The k-meshes have 16 to 36 points.", "The Curie–Weiss temperature is much rougher than an ordering temperature, and can have the wrong sign where couplings compete.", "A coupling's neighbours are the number of such pairs that an atom of its first site has, on average.", "With the same couplings, quantum spins S would have mean-field and Curie–Weiss temperatures (S + 1)/S times as large as these classical ones.", "With a U the couplings and magnons may still be too strong. Classical spins order too low, which can hide that in the temperature.", "The values leave out spin–orbit coupling.", "The remaining notes are on the crystal's structure and ground state.", "In our tests on five chlorides and bromides, the gap in r²SCAN with a U was up to 1.5 eV too narrow.", "r²SCAN+U+rVV10 can choose the wrong magnetic order, or give one to a crystal that really has none."], "caution": "Some of these results are doubtful; see the notes after them.", "values": {"curie_temperature_K": 56, "mean_field_temperature_K": 71, "curie_weiss_temperature_K": 71, "model_keeps_the_order": true, "magnon_bandwidth_meV": 13, "spin_wave_stiffness_meV_Å2": 83, "exchange_stiffness_pJ_per_m": 0.45, "mean_spins_with_what_they_induce_μB": {"Mn": 4.0}, "chief_couplings": [{"pair": "Mn–Mn", "distance_Å": 7.12, "neighbours": 2, "J_meV": 1.24}, {"pair": "Mn–Mn", "distance_Å": 7.14, "neighbours": 2, "J_meV": 2.09}, {"pair": "Mn–Mn", "distance_Å": 7.51, "neighbours": 2, "J_meV": 2.29}, {"pair": "Mn–Mn", "distance_Å": 7.65, "neighbours": 2, "J_meV": 1.6}, {"pair": "Mn–Mn", "distance_Å": 7.65, "neighbours": 2, "J_meV": 1.06}, {"pair": "Mn–Mn", "distance_Å": 8.02, "neighbours": 2, "J_meV": 0.91}]}, "structure": {"cell": {"a": 7.141, "b": 7.115, "c": 7.656, "alpha": 65.68, "beta": 60.91, "gamma": 92.13}, "sites": [["Tl", "1a", 0, 0, 0], ["Tl", "1a", 0.4821, 0.5085, -0.0942], ["Mn", "1a", 0.251, 0.7635, 0.446], ["Au", "1a", 0.9713, 0.2742, 0.2382], ["Br", "1a", 0.3992, 0.451, 0.5177], ["Br", "1a", 0.5033, 0.9442, 0.5024], ["Br", "1a", 0.4835, 1.005, 0.0039], ["Br", "1a", 0.9145, 0.5415, -0.0387], ["Br", "1a", 1.0101, 1.0176, 0.5377], ["Br", "1a", 0.9499, 0.5748, 0.4475]], "relaxed_in": "r²SCAN+U+rVV10 (U = 1.7 eV on Mn)", "starting_structure": "a calculated one from the Alexandria database"}, "ground_state": {"method": "r²SCAN+U+rVV10", "program": "dft", "energy_above_hull_meV_per_atom": 92, "magnetic_order": "ferromagnetic"}, "notes_on_the_results": {"notes": ["They are fitted to E = −Σ J e·e over pairs of unit vectors, so a positive J favours parallel spins. There are 6 couplings, out to 8.0 Å, which take in those of longer bonds. The fit misses the energies by 0.28 meV per spin, where those energies span 13 meV per spin. So large a misfit could hide weak couplings that matter, so the results are rough.", "All of one atom's couplings add up to: Mn +18.4 meV.", "In the model this order is stable against every small turn, so no spiral, canting or other order lies lower.", "The magnons are from linear spin-wave theory without anisotropy. Their stiffness is the geometric mean of three principal values that run from 60 to 110 meV Å².", "The remaining notes are on the crystal's structure and ground state.", "The crystal's relaxation moved far from the starting structure."]}, "run_times": {"this_property": ["r²SCAN+U+rVV10 single point, 18 runs (spin-polarised): from 22 s (20 atoms, 32 k-points) to 80 s (40 atoms, 16 k-points) on 16 vCPUs (Intel Xeon), summing to 12 min.", "UppASD, classical Heisenberg Monte Carlo temperature scan with the model's ground state and spin waves (1 spin and 6 couplings per cell, supercells of some thousands of spins): 24 s on 16 vCPUs (AMD EPYC).", "Together these used 3.3 vCPU-hours."]}}